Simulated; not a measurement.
{"material": "amorphous Ge₃₉Sb₂₃S₃₈", "family": "selector and phase-change alloys", "design": {"base": "Ge", "second": "Sb", "second_percent": 23, "third": "S", "third_percent": 38, "fourth": null, "fourth_percent": 0}, "nominal_atomic_percent": {"Ge": 39.0, "S": 38.0, "Sb": 23.0}, "method": "One cell of this glass, which learned potentials quenched from the melt and DFT then relaxed. One cell's values scatter about the glass's. The melts were cooled under a load, which was chosen to bring six trial glasses near their measured densities. So fast a quench leaves more disorder than a real glass has, and the composition may really crystallise or unmix. VASP then calculated the cells in r²SCAN+rVV10 at one k-point, without spin. A cell counts as relaxed if no force is over 0.15 eV/Å. A learned potential proposes how the ions follow a strain or a field, and directions in which it slides are pinned. That can leave one cell's modulus a fifth too high. The moduli are Voigt's averages, an upper bound. Neighbours are counted within 0.4 Å of the sum of their covalent radii but not across four-membered rings, and their means are over the atoms. The mean bond length averages each kind of bond's median. The formation energy is from the elements' crystals and molecules, whose runs had their own cutoff and k-meshes, with no correction. The electrons' responses are plain r²SCAN's. The spectrum is of independent electrons on a finer mesh, with the empty bands raised by HSE06's shift. Tauc's line is fitted where α is 100,000 to 400,000 per cm. The index is at 1550 nm, from that spectrum alone. The index leaves out the defects' absorption, below the Tauc gap or under 0.25 eV in r²SCAN. A nearly gapless cell's index can be a fifth from the others'.", "check_against_measurements": {"summary": "Against measurements on chalcogenide films and glasses, this method's mean error, and its root-mean-square error in a change, were: density 3% low and 4% (32 cases, and 1 with no value); Young's modulus 14% low and 20% (32 cases); index 7% high and 11% (18 cases); dielectric constant κ 4% high and 24% (8 cases, and 2 with no value); Tauc gap 22% low and 29% (27 cases). Over amorphous materials of all sorts, they were 1% high and 2% for 50 bond lengths, and 1% high and 13% for 53 coordination numbers. Between like materials the Tauc gap did no better than predicting no change. There were too few cases to judge dielectric constant κ. No formation energy or thermal conductivity was compared.", "properties": {"density": {"bar": "met", "least_change_taken_as_resolved": "10%"}, "Young's modulus": {"bar": "missed, with an error in a change of 20%, against a bar of 13% and 44% for predicting no change", "least_change_taken_as_resolved": "22%"}, "refractive index": {"bar": "missed, with an error in a change of 11%, against a bar of 3.5% and 22% for predicting no change", "least_change_taken_as_resolved": "13%"}, "mean bond length": {"bar": "missed, with an error in a change of 2.7% among films, against a bar of 2% and 22% for predicting no change", "least_change_taken_as_resolved": "4%"}, "mean coordination number": {"bar": "missed, with an error in a change of 13% (15% among films), against a bar of 10% and 69% for predicting no change", "least_change_taken_as_resolved": "17%"}}, "failed": {"Tauc gap, between like materials": "an error in a change of 29%, against a bar of 9% and 24% for predicting no change"}}, "atoms_in_the_cell": {"Ge": 38, "S": 37, "Sb": 22}, "density_g_per_cm3": 4.259, "youngs_modulus_gpa": 34.09, "mean_coordination": 3.031, "mean_bond_length_angstrom": 2.47, "formation_energy_ev_per_atom": -0.069, "bulk_modulus_gpa": 23.531, "shear_modulus_gpa": 13.543, "failures": [], "structure_from_the_learned_potential": {"cubic_cell_side_angstrom": 13.746, "positions_angstrom": {"Ge": [[9.041, 6.09, 3.905], [3.051, 8.046, 10.357], [1.092, 9.046, 13.406], [2.202, 4.286, 10.246], [11.899, 13.629, 12.922], [11.025, 6.311, 7.488], [9.829, 2.67, 6.328], [13.464, 7.157, 12.324], [12.748, 2.403, 9.182], [5.848, 4.22, 3.555], [7.464, 12.301, 1.249], [6.407, 2.489, 13.048], [0.991, 2.452, 4.504], [1.581, 0.959, 11.82], [8.105, 3.17, 11.303], [12.542, 11.412, 12.115], [13.224, 0.76, 5.452], [0.621, 13.466, 2.421], [0.721, 3.75, 2.342], [0.454, 0.481, 9.627], [4.987, 10.113, 3.942], [10.602, 8.449, 11.155], [5.698, 10.241, 10.326], [13.543, 6.255, 4.36], [10.487, 5.709, 12.347], [7.428, 5.511, 12.0], [6.829, 6.878, 10.027], [0.548, 4.272, 8.406], [13.2, 6.57, 8.636], [11.653, 1.351, 7.267], [6.7, 11.953, 4.512], [0.182, 0.708, 0.192], [3.967, 0.382, 11.622], [10.026, 0.039, 0.796], [12.506, 9.032, 6.184], [11.253, 1.499, 11.105], [4.502, 9.058, 7.304], [4.62, 3.775, 10.134]], "S": [[10.505, 8.468, 7.047], [12.961, 8.238, 10.309], [5.227, 4.491, 12.266], [13.162, 2.718, 0.842], [3.372, 9.538, 5.471], [12.619, 8.33, 4.058], [4.849, 2.478, 4.531], [3.478, 7.252, 8.268], [8.076, 13.697, 13.353], [6.031, 8.124, 3.62], [1.991, 13.736, 8.101], [6.039, 13.233, 2.622], [4.964, 1.538, 9.918], [6.663, 10.35, 0.558], [12.494, 11.249, 6.255], [5.17, 8.122, 11.263], [10.463, 10.68, 11.486], [12.835, 12.384, 9.647], [0.46, 8.066, 7.246], [7.385, 5.001, 5.033], [9.541, 0.466, 10.075], [5.315, 13.003, 6.034], [12.64, 5.098, 11.923], [2.163, 6.268, 11.429], [4.708, 1.176, 13.604], [9.597, 5.558, 9.065], [6.682, 8.744, 6.938], [4.209, 10.73, 8.692], [2.872, 8.43, 0.874], [9.538, 11.913, 2.024], [2.792, 3.902, 1.512], [12.319, 0.099, 3.458], [1.565, 3.174, 12.066], [10.089, 2.997, 12.383], [13.417, 5.729, 2.168], [11.41, 7.803, 13.331], [2.249, 0.87, 3.482]], "Sb": [[8.726, 8.996, 0.819], [3.455, 10.69, 1.744], [6.969, 6.728, 0.602], [12.862, 10.161, 0.982], [8.397, 8.783, 3.76], [10.045, 1.938, 2.728], [0.928, 10.965, 3.078], [1.82, 10.37, 11.155], [5.885, 5.122, 8.159], [2.445, 3.648, 6.396], [2.449, 6.251, 5.158], [6.39, 1.417, 6.135], [9.21, 5.187, 1.38], [3.868, 5.82, 2.604], [8.884, 0.532, 4.963], [7.465, 2.983, 1.781], [7.911, 9.161, 9.06], [1.041, 12.419, 6.102], [4.334, 11.512, 12.296], [8.314, 3.501, 8.489], [11.14, 4.872, 5.231], [10.727, 12.845, 8.38]]}}, "structure_relaxed_by_dft": {"cubic_cell_side_angstrom": 13.721, "positions_angstrom": {"Ge": [[8.848, 6.146, 3.915], [2.92, 8.135, 10.216], [0.926, 8.912, 13.424], [2.198, 4.267, 10.244], [11.857, 13.629, 12.914], [11.053, 6.472, 7.299], [9.817, 2.915, 6.262], [13.472, 6.954, 12.23], [12.814, 2.479, 9.146], [5.811, 4.26, 3.549], [7.343, 12.327, 1.267], [6.321, 2.324, 13.089], [1.142, 2.491, 4.456], [1.511, 0.914, 11.773], [8.026, 2.911, 11.201], [12.584, 11.323, 12.545], [13.263, 0.933, 5.462], [0.534, 13.422, 2.411], [0.836, 3.757, 2.346], [0.482, 0.507, 9.501], [4.895, 10.169, 3.9], [10.498, 8.439, 11.073], [5.687, 10.187, 10.308], [0.211, 6.119, 4.731], [10.452, 5.515, 12.459], [7.431, 5.363, 11.897], [6.696, 6.809, 10.024], [0.694, 4.259, 8.275], [13.25, 6.516, 8.431], [11.643, 1.557, 7.211], [6.622, 11.994, 4.557], [0.163, 0.771, 0.217], [3.862, 0.288, 11.773], [9.94, 0.103, 0.788], [12.758, 9.124, 6.234], [11.217, 1.428, 11.003], [4.414, 8.92, 7.21], [4.61, 3.686, 10.202]], "S": [[10.701, 8.696, 7.065], [12.823, 7.981, 10.24], [5.187, 4.481, 12.274], [13.113, 2.757, 0.938], [3.242, 9.449, 5.385], [12.906, 8.2, 4.223], [4.782, 2.484, 4.544], [3.562, 7.065, 8.227], [7.992, 13.681, 13.317], [5.951, 8.213, 3.413], [2.153, 13.652, 8.125], [5.925, 13.263, 2.669], [4.972, 1.416, 10.11], [6.537, 10.397, 0.514], [12.733, 11.35, 6.208], [5.104, 8.035, 11.234], [10.718, 10.659, 11.418], [12.764, 12.508, 9.561], [0.701, 8.13, 7.359], [7.089, 5.282, 5.075], [9.497, 0.402, 9.955], [5.235, 13.01, 6.131], [12.603, 4.893, 12.098], [2.103, 6.232, 11.415], [4.571, 1.047, 0.042], [9.752, 5.803, 9.028], [6.606, 8.744, 6.764], [4.1, 10.544, 8.681], [2.895, 8.488, 0.751], [9.418, 11.997, 2.103], [2.885, 3.72, 1.452], [12.277, 0.116, 3.557], [1.571, 3.126, 12.055], [10.008, 2.835, 12.356], [13.678, 5.779, 2.417], [11.259, 7.689, 13.213], [2.252, 0.748, 3.456]], "Sb": [[8.68, 9.076, 0.618], [3.343, 10.769, 1.625], [6.94, 6.794, 0.412], [12.569, 9.871, 1.138], [8.336, 8.813, 3.562], [9.966, 1.988, 2.744], [0.814, 10.873, 2.995], [1.24, 10.509, 11.218], [5.883, 4.969, 8.193], [2.813, 3.481, 6.287], [3.067, 6.096, 5.102], [6.293, 1.443, 6.239], [9.048, 5.173, 1.405], [3.923, 5.746, 2.371], [8.873, 0.666, 5.087], [7.377, 2.923, 1.855], [7.807, 8.976, 8.906], [1.231, 12.594, 6.025], [3.979, 11.348, 12.248], [8.555, 3.713, 8.526], [11.024, 5.031, 5.041], [10.755, 12.92, 8.166]]}}, "run_times": ["melt and quench on a learned NEP in LAMMPS, and an anneal on PET-MAD-S 1.6, 6 runs (97 to 103 atoms): 1,040 to 1,227 s each on 4 vCPUs (AMD EPYC).", "r²SCAN+rVV10 relaxation in VASP, 6 runs (97 to 103 atoms): 541 to 1,371 s each on 16 vCPUs (AMD EPYC, Intel Xeon).", "r²SCAN response to a field in VASP, 4 runs (97 to 103 atoms): 2,335 to 5,264 s each on 16 vCPUs (AMD EPYC).", "r²SCAN+rVV10 force constants in VASP, with no result: 303 s on 16 vCPUs (AMD EPYC).", "r²SCAN+rVV10 elastic constants in VASP, 6 runs (97 to 103 atoms): 685 to 1,487 s each on 16 vCPUs (AMD EPYC, Intel Xeon).", "HSE06 levels in VASP, 4 runs (97 to 103 atoms): 114 to 211 s each on 16 vCPUs (AMD EPYC).", "r²SCAN optical spectrum in VASP, 4 runs (97 to 103 atoms): 364 to 1,165 s each on 16 vCPUs (AMD EPYC, Intel Xeon).", "r²SCAN+rVV10 force constants in VASP, 2 runs (103 atoms): 606 to 1,008 s each on 16 vCPUs (AMD EPYC)."]}